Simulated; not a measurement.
{"series": "Reduction of Ti(IV) with n × fluoride, at a net charge of −2, to Ti(III), with a proton for each electron", "what_changes": "the number of ligands, n", "about": "These values are gathered from the members' own records, and the series may have further members that aren't given here. A pair of members is compared in the methods that have both. The methods disagree on it if two put it in opposite orders, each by more than any stated margin, and it's otherwise too close to tell if one is within that margin. Signs are counted likewise. A percentage is null where the mean size is within the margin. Agreement between methods doesn't show that they're right.", "quantities": [{"quantity": "standard potential against the hydrogen electrode, in V, with 12 outer waters", "methods_and_checks": ["Single points in def2-TZVPD and SMD water, with any CCSD(T) in a local approximation (DLPNO) and near its basis limit, on B3LYP-D4's structures and vibrations of the lowest forms that a learned potential proposed, at 25 °C. Any CCSD(T) has ωB97M-V's outer waters. All methods share their arrangements, which scatter by about 6 kJ/mol a solute, so small differences between members may be chance. Against 76 potentials that were measured, or follow from measured constants, ωB97M-V's values with 12 outer waters were 0.20 V off on average (34% of their mean size), with a mean error of +0.12. The other methods' average misses were: PBE0-D3(BJ) 0.19, r²SCAN-D4 0.31, CCSD(T) 0.08 (on 12). Between like-charged cases that differ only in the ion or the ligand, the 104 changes were off by 35% of their measured mean size, and 96% of the 83 of 0.2 V or more had the right sign. Within one oxidation state, the 46 changes were off by 14% of their measured mean size, and 100% of the 35 of 0.2 V or more had the right sign. The check of ωB97M-V, whose marks were 0.3 V, 50% and 85%, was passed."], "members": [{"member": "n = 1", "note": "[TiOF(OH)₃]²⁻ + H⁺ + e⁻ ⇌ [TiF(OH)₄]²⁻.", "ωB97M-V": -0.5, "PBE0-D3(BJ)": -0.64, "r²SCAN-D4": -1.13}, {"member": "n = 2", "note": "[TiOF₂(OH)₂]²⁻ + H₂O + H⁺ + e⁻ ⇌ [TiF₂(OH)₃(H₂O)]²⁻.", "ωB97M-V": -0.44, "PBE0-D3(BJ)": -0.68, "r²SCAN-D4": -1.12}, {"member": "n = 3", "note": "[TiOF₃(OH)]²⁻ + H⁺ + e⁻ ⇌ [TiF₃(OH)₂]²⁻.", "ωB97M-V": -0.52, "PBE0-D3(BJ)": -0.63, "r²SCAN-D4": -1.16}, {"member": "n = 4", "note": "[TiOF₄]²⁻ + H₂O + H⁺ + e⁻ ⇌ [TiF₄(OH)(H₂O)]²⁻.", "ωB97M-V": -0.08, "PBE0-D3(BJ)": -0.31, "r²SCAN-D4": -0.75}, {"member": "n = 5", "note": "[TiF₅(OH)]²⁻ + H⁺ + e⁻ ⇌ [TiF₅(H₂O)]²⁻.", "ωB97M-V": -0.06, "PBE0-D3(BJ)": -0.26, "r²SCAN-D4": -0.79}], "agreement": {"margin": 0.05, "all methods": {"on_each_member's_sign": {"agree": 5, "disagree": 0}, "on_each_pair's_order": {"agree": 6, "disagree": 0, "too_close_to_tell": 4}}, "PBE0-D3(BJ) against ωB97M-V": {"on_each_member's_sign": {"agree": 5, "disagree": 0}, "on_each_pair's_order": {"agree": 6, "disagree": 0, "too_close_to_tell": 4}, "mean_difference": -0.184, "mean_absolute_difference_as_percent_of_the_mean_size": 57.5, "mean_absolute_difference_in_changes_between_members_as_percent_of_their_mean_size": 26.1}, "r²SCAN-D4 against ωB97M-V": {"on_each_member's_sign": {"agree": 5, "disagree": 0}, "on_each_pair's_order": {"agree": 6, "disagree": 0, "too_close_to_tell": 4}, "mean_difference": -0.67, "mean_absolute_difference_as_percent_of_the_mean_size": 209.4, "mean_absolute_difference_in_changes_between_members_as_percent_of_their_mean_size": 17.9}}}, {"quantity": "standard potential against the hydrogen electrode, in V, with no outer waters", "methods_and_checks": ["Single points in def2-TZVPD and SMD water, with any CCSD(T) in a local approximation (DLPNO) and near its basis limit, on B3LYP-D4's structures and vibrations of the lowest forms that a learned potential proposed, at 25 °C. Each species' form was chosen by ωB97M-V, allowing for outer waters, and so needn't be its lowest without them, or in another method. Against 76 potentials that were measured, or follow from measured constants, ωB97M-V's values with no outer waters were 0.47 V off on average (83% of their mean size), with a mean error of +0.43. The other methods' average misses were: PBE0-D3(BJ) 0.36, r²SCAN-D4 0.27, LC-ωPBE-D3(BJ) 0.44, CCSD(T) 0.29 (on 12). Between like-charged cases that differ only in the ion or the ligand, the 104 changes were off by 29% of their measured mean size, and 99% of the 83 of 0.2 V or more had the right sign. Within one oxidation state, the 46 changes were off by 18% of their measured mean size, and 100% of the 35 of 0.2 V or more had the right sign. The check of ωB97M-V, whose marks were 0.3 V, 50% and 85%, was missed."], "members": [{"member": "n = 1", "note": "[TiOF(OH)₃]²⁻ + H⁺ + e⁻ ⇌ [TiF(OH)₄]²⁻.", "ωB97M-V": -0.62, "PBE0-D3(BJ)": -0.77, "r²SCAN-D4": -1.24, "LC-ωPBE-D3(BJ)": -0.56}, {"member": "n = 2", "note": "[TiOF₂(OH)₂]²⁻ + H₂O + H⁺ + e⁻ ⇌ [TiF₂(OH)₃(H₂O)]²⁻.", "ωB97M-V": -0.78, "PBE0-D3(BJ)": -1.01, "r²SCAN-D4": -1.45, "LC-ωPBE-D3(BJ)": -0.78}, {"member": "n = 3", "note": "[TiOF₃(OH)]²⁻ + H⁺ + e⁻ ⇌ [TiF₃(OH)₂]²⁻.", "ωB97M-V": -0.64, "PBE0-D3(BJ)": -0.78, "r²SCAN-D4": -1.28, "LC-ωPBE-D3(BJ)": -0.58}, {"member": "n = 4", "note": "[TiOF₄]²⁻ + H₂O + H⁺ + e⁻ ⇌ [TiF₄(OH)(H₂O)]²⁻.", "ωB97M-V": -0.62, "PBE0-D3(BJ)": -0.84, "r²SCAN-D4": -1.28, "LC-ωPBE-D3(BJ)": -0.62}, {"member": "n = 5", "note": "[TiF₅(OH)]²⁻ + H⁺ + e⁻ ⇌ [TiF₅(H₂O)]²⁻.", "ωB97M-V": -0.48, "PBE0-D3(BJ)": -0.67, "r²SCAN-D4": -1.24, "LC-ωPBE-D3(BJ)": -0.39}], "agreement": {"margin": 0.05, "all methods": {"on_each_member's_sign": {"agree": 5, "disagree": 0}, "on_each_pair's_order": {"agree": 4, "disagree": 0, "too_close_to_tell": 6}}, "PBE0-D3(BJ) against ωB97M-V": {"on_each_member's_sign": {"agree": 5, "disagree": 0}, "on_each_pair's_order": {"agree": 7, "disagree": 0, "too_close_to_tell": 3}, "mean_difference": -0.186, "mean_absolute_difference_as_percent_of_the_mean_size": 29.6, "mean_absolute_difference_in_changes_between_members_as_percent_of_their_mean_size": 40.3}, "r²SCAN-D4 against ωB97M-V": {"on_each_member's_sign": {"agree": 5, "disagree": 0}, "on_each_pair's_order": {"agree": 4, "disagree": 0, "too_close_to_tell": 6}, "mean_difference": -0.67, "mean_absolute_difference_as_percent_of_the_mean_size": 106.7, "mean_absolute_difference_in_changes_between_members_as_percent_of_their_mean_size": 50.0}, "LC-ωPBE-D3(BJ) against ωB97M-V": {"on_each_member's_sign": {"agree": 5, "disagree": 0}, "on_each_pair's_order": {"agree": 7, "disagree": 0, "too_close_to_tell": 3}, "mean_difference": 0.042, "mean_absolute_difference_as_percent_of_the_mean_size": 6.7, "mean_absolute_difference_in_changes_between_members_as_percent_of_their_mean_size": 38.7}}}]}